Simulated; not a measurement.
{"formula": "CuSi2P3", "space_group": "Cc", "property": "surface energy and band edges", "of": {"face": "(1 1 0)", "terminations": ["P, with Si at 0.61 Å and P at 0.87 Å beneath it as cut", "Cu, with P at 0.64 Å and Cu at 0.91 Å beneath it as cut"]}, "method": {"name": "r²SCAN on a slab, with HSE06 for the band edges that are marked so", "program": "dft", "known_error": "In our tests on ten faces, ionisation energies were on average 0.4 eV off in HSE06 and 0.8 in r²SCAN, and up to 1.1 and 1.7 too low (MgO), and seven faces' affinities 0.3 and 0.4 eV off on average, and up to 0.9 and 1.2; the surface energy is untested."}, "notes": ["The band edges given are the crystal's own.", "Broken Si–P bonds may be left dangling, and a face that rebonds can have a far lower energy and other band edges.", "The surface stress is rough: in our test on one face of a metal, it went from 0.8 to 1.9 N/m with the mesh and the thickness.", "The cut breaks 7.4 Cu–P (2.25 to 2.26 Å) and 5.0 Si–P (2.21 to 2.30 Å) bonds per nm², for the two new faces together.", "The slab's two sides differ, so its energy and stress are their means, and any pair of numbers is in the order of the terminations.", "The slab is bare and stoichiometric. A learned potential (PET-OMat) chose its cut and starting positions, from which r²SCAN relaxed it, with its middle held. A reconstruction may have been missed."], "caution": "Some of these results are doubtful; see the notes after them.", "structure": {"cell": {"a": 6.383, "b": 11.104, "c": 6.389, "beta": 109.06}, "sites": [["Cu", "4a", 0, 0.0859, 0], ["Si", "4a", 0.0054, 0.249, 0.497], ["Si", "4a", 0.4834, 0.0824, 0.4958], ["P", "4a", 0.1176, 0.0832, 0.3729], ["P", "4a", 0.1245, 0.2526, 0.8769], ["P", "4a", 0.1267, 0.4183, 0.374]], "relaxed_in": "r²SCAN", "starting_structure": "a calculated one from the Alexandria database", "slab": {"atoms": 36, "thickness_A": 15.9, "surface_cell": {"a": 6.39, "b": 6.4, "gamma": 80.6}}}, "values": {"mean_surface_energy_J_per_m2": 1.12, "ionisation_energy_eV": [5.33, 4.64], "electron_affinity_eV": [4.81, 4.13], "ionisation_energy_hse06_eV": [5.7, 4.77], "electron_affinity_hse06_eV": [4.72, 3.79], "work_function_eV": [5.47, 4.78], "mean_tensile_surface_stress_averaged_over_directions_N_per_m": 1.4, "outer_atoms_move_out_from_slab_middle_A": [{"P": -0.04}, {"Cu": -0.68}]}, "ground_state": {"method": "r²SCAN", "program": "dft", "energy_above_hull_meV_per_atom": 0, "magnetic_order": "none"}, "notes_on_the_results": {"notes": ["Relaxing forms new Cu–Si bonds of 2.42 Å.", "The slab has no gap, because its faces have states of their own or charge passes between them. Moments or a larger reconstruction could open a gap and lower the energy.", "In the slab's middle the Fermi level lies 0.1 eV under the crystal's gap. In a thick crystal, charge would pass between the face and the inside and bend the bands, so the ionisation energy and the affinity may be too low by about as much.", "HSE06 was run on a mesh that is coarse for a slab with no gap, so its band edges are less sure.", "Another cut of this face gives 1.13 J/m², as the mean of its two sides.", "The remaining notes are on the crystal's structure and ground state.", "At its size, the gap in r²SCAN is typically 20 to 40% too narrow, by our tests, and can be under half the real one."]}, "run_times": {"this_property": ["The learned potential PET-OMat, first guess at the structure, which DFT may not use (12 atoms): 9 s on 4 vCPUs (AMD EPYC).", "The learned potential PET-OMat, screening and relaxations of candidate slabs, 4 runs (at most 128 atoms): from 84 s (1 face) to 5.6 min (15 faces) on 16 vCPUs, summing to 12 min.", "r²SCAN relaxation in a fixed cell, 11 runs (cell with vacuum): from 17 s (24 atoms, 16 k-points, 6 steps) to 2.5 min (60 atoms, 30 k-points, 6 steps) on 16 vCPUs (AMD EPYC), summing to 11 min.", "r²SCAN single point, 24 runs: from 14 s (24 atoms, 16 k-points, cell with vacuum) to 5.3 min (72 atoms, 42 k-points, cell with vacuum) on 16 vCPUs, summing to 30 min.", "r²SCAN single point, 5 runs: from 19 s (12 atoms, 175 k-points) to 34 s (12 atoms, 160 k-points) on 4 vCPUs, summing to 2.2 min.", "r²SCAN single point with band energies, 2 runs (cell with vacuum): 48 s (36 atoms, 25 k-points, bands at 20 k-points) and 3.0 min (72 atoms, 42 k-points, bands at 17 k-points) on 16 vCPUs (AMD EPYC).", "r²SCAN single point with band energies, 2 runs (12 atoms, bands at 1 k-point): 15 s (80 k-points) and 17 s (100 k-points) on 4 vCPUs (Intel Xeon).", "HSE06 single point with band energies (12 atoms, 80 k-points, bands at 4 k-points): 33 s on 16 vCPUs (AMD EPYC).", "HSE06 single point, 4 runs (cell with vacuum): from 2.4 min (24 atoms, 9 k-points) to 26 min (48 atoms, 9 k-points) on 16 vCPUs (AMD EPYC), summing to 48 min.", "Together these used 28 vCPU-hours.", "These runs were for 5 cuts of its faces together."]}}